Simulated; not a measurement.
{"formula": "Zr4C2Se", "space_group": "R-3m", "property": "optical response and colour of a metal", "method": {"name": "r²SCAN", "program": "dft", "known_error": "In our tests on 21 metals, its reflectance near 633 nm missed the measured one by 4 percentage points in the median, but by 19 to 28 in copper, TiN and AuAl₂, and in an earlier test by 38 in VN."}, "notes": ["The spectrum is that of independent particles, without local fields or spin–orbit coupling. The free electrons' damping isn't calculated, but taken as 0.1 eV. The transitions between bands are smeared by 0.1 eV, and their lifetimes, which would smooth peaks and dips, are left out.", "A reflectance is a flat surface's at normal incidence, and the colour is that of its mirror reflection in daylight. They and ε are means over polarisations. The film is free-standing and has that mean ε, and the sunlight is AM1.5G. The sphere is far smaller than the wavelength, and a value for a range is a mean over photon energy. The dip is the lowest clear local minimum from 390 to 750 nm, and its place is only rough.", "These are the figures of the magnetic order that is given, and can change much with that order. The plasma energy and colour can be far off if the moments are false.", "The lowest plasmon is taken as the first energy at which ε₁ rises through zero with an ε₂ under 2, or under 5 if that zero is sharp. The strongest peak of energy loss can lie far higher. Over 8 eV ε₁ often grazes zero, so the plasmon can be many eV wide, and another zero could have counted. Its energy hasn't been tested against measurement."], "caution": "The crystal's structure or ground state is in some doubt; see the notes after the results.", "values": {"unscreened_plasma_energy_of_free_electrons_eV": 2.15, "least_unscreened_plasma_energy_over_polarisations_eV": 0.95, "polarisation_of_plasmon_and_onset": "across c", "lowest_plasmon_eV": 18.95, "interband_onset_eV": null, "reflectance_percent": {"450 nm": 34, "550 nm": 39, "633 nm": 46, "650 nm": 48}, "permittivity_at_633_nm": {"ε1": 0.62, "ε2": 14}, "dip_in_reflectance": {"wavelength_nm": 440, "reflectance_percent": 33}, "interband_ε2": {"0.5 eV": 4.5, "0.75 eV": 35, "1 eV": 33, "1.25 eV": 31, "1.5 eV": 24, "2 eV": 13, "3 eV": 9.4, "5 eV": 9.9}, "colour_CIELAB": {"L*": 69, "a*": 4, "b*": 7, "C*": 9}, "sunlight_absorbed_by_an_opaque_piece_percent": 51, "daylight_through_a_10_nm_film_percent": 39, "width_of_hyperbolic_range_eV": 0.0, "absorption_of_a_small_sphere_in_water_um2_per_um3": {"400 to 700 nm": 15, "700 to 1350 nm": 5.2}, "mean_interband_ε2_from_800_to_2500_nm": 28}, "structure": {"cell": {"a": 3.422, "c": 35.119}, "sites": [["Zr", "6c", 0, 0, 0.1265], ["Zr", "6c", 0, 0, 0.2769], ["C", "6c", 0, 0, 0.4234], ["Se", "3a", 0, 0, 0]], "relaxed_in": "r²SCAN", "starting_structure": "a calculated one from the Alexandria database"}, "ground_state": {"method": "r²SCAN", "program": "dft", "energy_above_hull_meV_per_atom": 56, "magnetic_order": "ferromagnetic", "kind_of_order_is_decided_in_this_method": false}, "notes_on_the_results": {"notes": ["The free electrons' plasma energy is 2.15 eV (2.5 across c and 1.0 along c). The plasmon is given for light polarised across c, where the crystal conducts best. That polarisation's ε₁ first rises through zero at 0.39 eV, but with an ε₂ of 15 that is too damped to count as a plasmon. The lowest zero that is sharp, or has little loss, is the plasmon at 18.95 eV.", "Up to 8 eV, the mean ε₂ of the transitions between bands has local peaks of 45 at 0.9 eV and 12 at 3.8 eV. For light polarised across c, the ε₂ of the transitions between bands is already over 1 at 0.3 eV, the lowest energy that is looked at, so no onset is given. A clear window, in which it stays under 1 just above the plasmon, is looked for only where the plasmon lies under 5 eV.", "At 633 nm, by axis, ε is 1.2 + 13i across c and −0.45 + 15i along c. Depending on the polarisation, it reflects 44% across c and 50% along c, a contrast of 6 points.", "Between 0.5 and 5 eV, a small sphere of it in water absorbs with its most prominent peak at 2.30 eV, where its cross-section for each volume is 17 μm² per μm³ and ε is 3.4 + 8.4i for the polarisation that absorbs most. By 5 eV that cross-section has risen further, to 46. The sphere's plasmon needs ε₁ near −3.5 and a small ε₂.", "From 1.22 eV to 1.80 eV, ε₁ is negative for one polarisation and positive for another, and that is the widest of several such stretches. But to count as hyperbolic it has to be larger in size than ε₂ in both, and no such range is 0.05 eV wide. Within that stretch it comes nearest at 1.60 eV, where ε is −3.1 + 19i across c and 8.8 + 27i along c.", "The remaining notes are on the crystal's structure and ground state.", "The magnetic order is undecided, since a rougher run with opposed spins, which are slight within the atomic spheres, ended near or below parallel spins and wasn't followed up. DFT often gives a metal weak moments that the real one lacks, so this one's may not be real."]}, "run_times": {"this_property": ["r²SCAN single point with independent-particle optics (7 atoms, 1,024 k-points, 93 bands, k·p interpolation between the k-points, spin-polarised): 40 s on 16 vCPUs (AMD EPYC)."]}}